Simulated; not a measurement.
{"material": "amorphous GaLaO₃ on monolayer WSe₂", "family": "amorphous insulators on monolayer channels", "design": {"channel": "WSe2", "host": "Ga", "guest": "La", "share": 0.5, "nitrogen": 0}, "what": "one periodic stack of amorphous GaLaO₃ and monolayer WSe₂, with two interfaces", "formula": "Ga25La25W12H8O79Se24", "method": "A stack is periodic, with one perfect trigonal prismatic sheet of 12 formula units between the two faces of a film of the insulator. The film was melted and quenched alone by the learned potential PET-MAD, with every mass set to 25 u, and four hydrogens on each face, which extra anions balance (two H₂O in an oxide). Restraints kept it within 21 Å, the anions apart, and each hydrogen on an anion near its face. That potential, with D3's dispersion, laid the sheet on the film and set the stack's height. Then r²SCAN+rVV10 relaxed its atoms for up to about eight steps at Γ, and r²SCAN at one other k-point lined up the sheet and the film's middle by the potentials at their atoms. The insulator's edges are medians over 6 cells of the glass alone, which PET-MAD quenched and r²SCAN relaxed. They are from PBE0 with 1/ε∞ of exact exchange, in one snapshot of PET-MAD's zero-point and 300 K vibrations. The sheet is cut from the 2H crystal, as r²SCAN+rVV10 relaxes that. Its edges are the free sheet's in HSE06, each moved as spin–orbit coupling moves r²SCAN's. The code is our DFT code, but for the crystal, the spin–orbit shifts and the glass's ε∞, which are VASP's.", "check_against_measurements": {"summary": "This method failed its check, against 20 barriers for holes by photoemission on MoS₂ and WS₂ of one or more layers. A change of insulator was 1.31 eV off (root mean square), where 0.5 was allowed and predicting no change gives 1.28. The values were 1.0 eV off, and the worst, one each of TiO₂ and ZnO, 2.5 eV. Three changes of channel on silica were 0.95 eV off, against 0.57. Six conduction edges by internal photoemission were from 0.4 eV too low to 1.4 eV too high. These figures are from before hydrogen was tethered to the anions in the melt. The channel's gap, which the barrier for electrons subtracts, is unchecked, as are the density, the permittivity and the bonds.", "properties": {}}, "caveats": ["The barriers rest on the dipoles of the film's faces, which the potential and the assumed amount of hydrogen set, and the standard errors leave that out. The potential feels no long-range field, and nothing keeps a film unpolarised. So a stack's barriers are for the film's middle, between faces whose own can differ by 2 eV. An insulator that is grown on a sheet may meet it quite differently, and its screening of the sheet's gap isn't included.", "A stack has a gap if r²SCAN gives it over 0.3 eV at its one k-point. The others are averaged in, and the mean is unsound if they are the majority.", "By our own rule, a cell is partly crystallised if its cations' strongest Bragg peak is over half a perfect crystal's. Glassy ones have 0.15 to 0.4 of it, and some lie between.", "The hybrid's gaps of these glasses can miss those of real films by about 2 eV either way. Silica's is 9.9 eV against a measured 8.9 (Afanas'ev and Stesmans, 2000).", "The quick quench leaves defects in some films, such as molecules of water, or silicon with under four anions."], "this_stack": {"electron_barrier_ev": 1.993, "hole_barrier_ev": 1.521, "r2scan_gap_at_one_k_point_ev": 1.794}, "mean_of_all_stacks": {"electron_barrier_ev": 1.962, "hole_barrier_ev": 1.552, "percent_with_a_gap": 100.0}, "partly_crystallised": false, "strongest_bragg_peak_of_the_cations": 0.14, "closest_pair_across_without_hydrogen": {"atoms": "Se–O", "angstrom": 3.02}, "hydrogens_on_no_anion": 0, "oxygens_with_two_or_more_hydrogens": 0, "quench_ps": 15.6, "structure_from_learned_potential": {"lattice_angstrom": [[11.424, 0.0, 0.0], [-5.712, 9.894, 0.0], [0.0, 0.0, 25.511]], "sites_fractional": [["W", 0.1542, 0.658, 0.0593], ["Se", 0.8206, 0.3255, 0.9963], ["Se", 0.8204, 0.3253, 0.124], ["W", 0.3206, 0.9939, 0.0588], ["Se", 0.9882, 0.658, 0.9947], ["Se", 0.9883, 0.66, 0.1249], ["W", 0.154, 0.1589, 0.0589], ["Se", 0.8206, 0.8255, 0.9939], ["Se", 0.8201, 0.8261, 0.123], ["W", 0.3198, 0.4915, 0.0588], ["Se", 0.9873, 0.1595, 0.994], ["Se", 0.9857, 0.157, 0.1238], ["W", 0.4883, 0.8269, 0.0582], ["Se", 0.1544, 0.4926, 0.9938], ["Se", 0.154, 0.4918, 0.1243], ["W", 0.4861, 0.3252, 0.0595], ["Se", 0.1536, 0.9925, 0.9934], ["Se", 0.1533, 0.9924, 0.1243], ["W", 0.6531, 0.6579, 0.0586], ["Se", 0.3205, 0.3252, 0.9935], ["Se", 0.3191, 0.3252, 0.1244], ["W", 0.8189, 0.9924, 0.0585], ["Se", 0.4874, 0.6589, 0.993], ["Se", 0.4867, 0.6597, 0.1232], ["W", 0.6514, 0.1573, 0.0592], ["Se", 0.3202, 0.8261, 0.9937], ["Se", 0.3213, 0.8262, 0.1226], ["W", 0.8207, 0.494, 0.0601], ["Se", 0.4871, 0.1598, 0.9936], ["Se", 0.4865, 0.1589, 0.1247], ["W", 0.9881, 0.8256, 0.059], ["Se", 0.6536, 0.4906, 0.9942], ["Se", 0.653, 0.4928, 0.1248], ["W", 0.9895, 0.3264, 0.0594], ["Se", 0.6536, 0.9932, 0.9929], ["Se", 0.6531, 0.9921, 0.1241], ["O", 0.6409, 0.0062, 0.5498], ["Ga", 0.8929, 0.1639, 0.3984], ["Ga", 0.0206, 0.7124, 0.5478], ["La", 0.7199, 0.7741, 0.493], ["O", 0.1002, 0.2748, 0.2398], ["Ga", 0.9149, 0.398, 0.5856], ["O", 0.7603, 0.1802, 0.8759], ["O", 0.9586, 0.0769, 0.3515], ["O", 0.214, 0.1181, 0.2949], ["O", 0.4932, 0.4893, 0.6328], ["La", 0.9886, 0.045, 0.2546], ["O", 0.0248, 0.5184, 0.8108], ["O", 0.2076, 0.5574, 0.2433], ["La", 0.1695, 0.7506, 0.7921], ["O", 0.6234, 0.8903, 0.805], ["La", 0.023, 0.6535, 0.3931], ["O", 0.9557, 0.2639, 0.6029], ["O", 0.4696, 0.0111, 0.7073], ["La", 0.0853, 0.0558, 0.8017], ["O", 0.3415, 0.7482, 0.5688], ["O", 0.8029, 0.7949, 0.7842], ["O", 0.814, 0.4119, 0.6419], ["La", 0.4016, 0.7119, 0.3937], ["O", 0.7127, 0.0003, 0.6525], ["La", 0.714, 0.4296, 0.4834], ["O", 0.2098, 0.0683, 0.5353], ["Ga", 0.0969, 0.3306, 0.6482], ["O", 0.0597, 0.3213, 0.4041], ["O", 0.7944, 0.2008, 0.3533], ["Ga", 0.6922, 0.6361, 0.3747], ["O", 0.7587, 0.183, 0.7324], ["La", 0.287, 0.8416, 0.6463], ["Ga", 0.9191, 0.1814, 0.736], ["O", 0.1103, 0.4036, 0.5188], ["O", 0.7866, 0.8092, 0.4015], ["O", 0.5213, 0.1414, 0.3025], ["Ga", 0.3082, 0.5894, 0.6962], ["O", 0.4716, 0.9481, 0.3822], ["O", 0.5914, 0.5526, 0.4874], ["O", 0.9123, 0.0082, 0.8752], ["O", 0.4249, 0.131, 0.7979], ["La", 0.6339, 0.0267, 0.2982], ["O", 0.0885, 0.8703, 0.8431], ["O", 0.9854, 0.6823, 0.7371], ["O", 0.8497, 0.115, 0.4682], ["O", 0.2223, 0.5083, 0.6308], ["Ga", 0.4249, 0.4236, 0.5117], ["O", 0.8919, 0.8046, 0.2496], ["O", 0.1994, 0.6147, 0.4351], ["Ga", 0.7269, 0.1511, 0.5], ["O", 0.4049, 0.9883, 0.5028], ["O", 0.5147, 0.5914, 0.3802], ["Ga", 0.4752, 0.6332, 0.6061], ["O", 0.7943, 0.2605, 0.2567], ["Ga", 0.8362, 0.6966, 0.7377], ["O", 0.4924, 0.7633, 0.2941], ["O", 0.7012, 0.5191, 0.7259], ["Ga", 0.2618, 0.4295, 0.2493], ["O", 0.5325, 0.8048, 0.4736], ["O", 0.762, 0.9538, 0.2484], ["O", 0.0378, 0.3487, 0.8908], ["O", 0.0538, 0.5707, 0.5677], ["O", 0.8335, 0.6271, 0.5457], ["La", 0.0694, 0.1801, 0.5211], ["O", 0.7132, 0.3526, 0.8095], ["Ga", 0.4626, 0.4781, 0.3196], ["O", 0.9196, 0.4593, 0.4534], ["O", 0.3579, 0.8851, 0.2456], ["La", 0.6811, 0.3577, 0.3267], ["La", 0.8759, 0.4438, 0.7361], ["La", 0.0372, 0.9713, 0.6475], ["O", 0.5209, 0.5544, 0.8495], ["La", 0.7226, 0.5648, 0.6283], ["O", 0.9048, 0.9789, 0.5681], ["Ga", 0.7404, 0.9442, 0.5912], ["Ga", 0.9624, 0.9346, 0.3858], ["Ga", 0.2197, 0.5583, 0.5582], ["O", 0.2336, 0.7343, 0.3344], ["O", 0.4424, 0.4894, 0.2449], ["O", 0.0748, 0.7917, 0.4821], ["Ga", 0.4638, 0.0523, 0.4342], ["O", 0.7617, 0.2882, 0.5467], ["Ga", 0.3594, 0.3565, 0.674], ["La", 0.7211, 0.7957, 0.8626], ["O", 0.2799, 0.3148, 0.4721], ["La", 0.1895, 0.4247, 0.8179], ["O", 0.2629, 0.2674, 0.8145], ["O", 0.9226, 0.504, 0.3237], ["La", 0.6422, 0.1539, 0.6432], ["O", 0.8404, 0.652, 0.8796], ["O", 0.6655, 0.5794, 0.3044], ["O", 0.2261, 0.6817, 0.7147], ["O", 0.4247, 0.0633, 0.6081], ["O", 0.3347, 0.4599, 0.7271], ["O", 0.6472, 0.7556, 0.5824], ["La", 0.6114, 0.0984, 0.8056], ["La", 0.6487, 0.7217, 0.2417], ["Ga", 0.9165, 0.1704, 0.8734], ["O", 0.0601, 0.8661, 0.3578], ["O", 0.1922, 0.2391, 0.6427], ["Ga", 0.3169, 0.7168, 0.275], ["La", 0.5104, 0.3743, 0.7914], ["Ga", 0.3713, 0.092, 0.7284], ["O", 0.9848, 0.2052, 0.803], ["O", 0.4567, 0.3283, 0.3491], ["O", 0.053, 0.032, 0.446], ["La", 0.0103, 0.3797, 0.305], ["O", 0.9397, 0.039, 0.7179], ["La", 0.6791, 0.8582, 0.7217], ["Ga", 0.3885, 0.1242, 0.5484], ["Ga", 0.0712, 0.4457, 0.4544], ["O", 0.3783, 0.5396, 0.5474], ["Ga", 0.1716, 0.9747, 0.4719], ["O", 0.3071, 0.0612, 0.4197], ["O", 0.7634, 0.5384, 0.4009], ["O", 0.3169, 0.6732, 0.8261], ["O", 0.8223, 0.7737, 0.6737], ["O", 0.2712, 0.427, 0.3253], ["O", 0.0903, 0.82, 0.6066], ["La", 0.8697, 0.4252, 0.8768], ["O", 0.4388, 0.2684, 0.7042], ["O", 0.4895, 0.308, 0.5376], ["La", 0.2998, 0.9738, 0.3263], ["Ga", 0.4665, 0.8702, 0.5229], ["O", 0.0402, 0.3542, 0.7125], ["O", 0.6301, 0.192, 0.452], ["La", 0.2413, 0.2506, 0.3865], ["O", 0.191, 0.9768, 0.7165], ["O", 0.4691, 0.722, 0.6666], ["H", 0.2936, 0.1937, 0.2797], ["H", 0.3544, 0.8887, 0.2078], ["H", 0.9172, 0.7446, 0.2661], ["H", 0.7922, 0.2736, 0.2194], ["H", 0.0026, 0.8015, 0.8586], ["H", 0.8658, 0.6711, 0.916], ["H", 0.4828, 0.516, 0.8832], ["H", 0.4143, 0.7285, 0.8233]]}, "structure_after_r2scan": {"lattice_angstrom": [[11.424, 0.0, 0.0], [-5.712, 9.894, 0.0], [0.0, 0.0, 25.511]], "sites_fractional": [["W", 0.1056, 0.6409, 0.0617], ["Se", 0.7716, 0.3099, 0.997], ["Se", 0.7712, 0.3092, 0.1251], ["W", 0.2716, 0.978, 0.0602], ["Se", 0.9412, 0.6425, 0.9967], ["Se", 0.9394, 0.6442, 0.127], ["W", 0.1047, 0.1425, 0.0602], ["Se", 0.7724, 0.8095, 0.9952], ["Se", 0.7728, 0.8115, 0.1237], ["W", 0.2709, 0.4766, 0.0608], ["Se", 0.9394, 0.145, 0.9949], ["Se", 0.9378, 0.1421, 0.1261], ["W", 0.4406, 0.811, 0.06], ["Se", 0.1059, 0.4771, 0.9949], ["Se", 0.105, 0.4749, 0.1275], ["W", 0.4399, 0.3105, 0.0604], ["Se", 0.1056, 0.9772, 0.9941], ["Se", 0.1058, 0.9773, 0.1263], ["W", 0.6039, 0.641, 0.06], ["Se", 0.272, 0.3103, 0.9949], ["Se", 0.2722, 0.3093, 0.1257], ["W", 0.7712, 0.9786, 0.0595], ["Se", 0.4379, 0.6425, 0.9947], ["Se", 0.439, 0.6443, 0.1259], ["W", 0.6027, 0.1402, 0.0603], ["Se", 0.2712, 0.8091, 0.9954], ["Se", 0.2728, 0.8104, 0.1249], ["W", 0.7715, 0.4785, 0.0613], ["Se", 0.4381, 0.1432, 0.9945], ["Se", 0.4385, 0.1432, 0.1262], ["W", 0.9416, 0.811, 0.0604], ["Se", 0.6059, 0.4761, 0.9945], ["Se", 0.6048, 0.4767, 0.1268], ["W", 0.9416, 0.3108, 0.0609], ["Se", 0.6046, 0.9766, 0.9936], ["Se", 0.6058, 0.9766, 0.1263], ["O", 0.6517, 0.0142, 0.5501], ["Ga", 0.9048, 0.1735, 0.399], ["Ga", 0.0361, 0.7182, 0.5473], ["La", 0.7357, 0.7825, 0.4931], ["O", 0.1062, 0.2786, 0.2356], ["Ga", 0.9304, 0.403, 0.5867], ["O", 0.7635, 0.1665, 0.876], ["O", 0.9702, 0.0851, 0.3524], ["O", 0.2277, 0.1268, 0.2936], ["O", 0.5138, 0.493, 0.6312], ["La", 0.9992, 0.0504, 0.2584], ["O", 0.0292, 0.5075, 0.8116], ["O", 0.2198, 0.5651, 0.2397], ["La", 0.1819, 0.7363, 0.7979], ["O", 0.6427, 0.8868, 0.8007], ["La", 0.0324, 0.6614, 0.3925], ["O", 0.9742, 0.2723, 0.6053], ["O", 0.4812, 0.0129, 0.7072], ["La", 0.0987, 0.0471, 0.7971], ["O", 0.3563, 0.755, 0.5702], ["O", 0.8549, 0.8214, 0.7822], ["O", 0.8254, 0.4138, 0.6426], ["La", 0.4127, 0.7221, 0.3944], ["O", 0.7236, 0.0059, 0.652], ["La", 0.7271, 0.436, 0.4841], ["O", 0.2182, 0.0739, 0.5369], ["Ga", 0.116, 0.3397, 0.6506], ["O", 0.0724, 0.3299, 0.4046], ["O", 0.8068, 0.2092, 0.353], ["Ga", 0.6958, 0.6389, 0.376], ["O", 0.7718, 0.1862, 0.7313], ["La", 0.2971, 0.8399, 0.649], ["Ga", 0.9297, 0.1807, 0.734], ["O", 0.1225, 0.4133, 0.5191], ["O", 0.7954, 0.814, 0.4011], ["O", 0.5302, 0.1494, 0.3024], ["Ga", 0.3356, 0.5959, 0.6971], ["O", 0.4807, 0.9571, 0.3819], ["O", 0.6042, 0.5591, 0.488], ["O", 0.921, 0.9994, 0.8815], ["O", 0.4353, 0.1294, 0.7976], ["La", 0.6425, 0.0349, 0.2987], ["O", 0.1146, 0.8753, 0.8449], ["O", 0.0136, 0.682, 0.7359], ["O", 0.8609, 0.1221, 0.4682], ["O", 0.2348, 0.52, 0.6338], ["Ga", 0.4381, 0.4279, 0.5122], ["O", 0.9017, 0.8115, 0.2391], ["O", 0.2104, 0.6251, 0.4348], ["Ga", 0.7376, 0.1576, 0.5], ["O", 0.4136, 0.9927, 0.5028], ["O", 0.5179, 0.594, 0.3803], ["Ga", 0.4953, 0.6374, 0.6048], ["O", 0.8028, 0.2685, 0.256], ["Ga", 0.8714, 0.7092, 0.7364], ["O", 0.5009, 0.7676, 0.2948], ["O", 0.7242, 0.5347, 0.7291], ["Ga", 0.2681, 0.4324, 0.2477], ["O", 0.5447, 0.8124, 0.4738], ["O", 0.771, 0.9603, 0.2499], ["O", 0.0418, 0.3351, 0.8904], ["O", 0.0675, 0.577, 0.5694], ["O", 0.8488, 0.6329, 0.5453], ["La", 0.0805, 0.1902, 0.5205], ["O", 0.7206, 0.3453, 0.8098], ["Ga", 0.4691, 0.4857, 0.3182], ["O", 0.9314, 0.4672, 0.4523], ["O", 0.3778, 0.8937, 0.2453], ["La", 0.6909, 0.3657, 0.3269], ["La", 0.8811, 0.441, 0.7368], ["La", 0.0612, 0.9855, 0.6419], ["O", 0.5441, 0.5568, 0.8495], ["La", 0.7436, 0.572, 0.6285], ["O", 0.9173, 0.9882, 0.5663], ["Ga", 0.754, 0.9537, 0.5904], ["Ga", 0.9717, 0.9407, 0.3866], ["Ga", 0.2337, 0.5653, 0.5601], ["O", 0.2411, 0.7386, 0.3331], ["O", 0.4492, 0.4937, 0.2429], ["O", 0.0856, 0.7985, 0.4814], ["Ga", 0.4735, 0.0602, 0.4349], ["O", 0.778, 0.2953, 0.547], ["Ga", 0.3804, 0.3602, 0.6723], ["La", 0.7429, 0.793, 0.8574], ["O", 0.2922, 0.3207, 0.4722], ["La", 0.1878, 0.409, 0.8119], ["O", 0.2728, 0.2649, 0.8114], ["O", 0.933, 0.5112, 0.3231], ["La", 0.6504, 0.1576, 0.6422], ["O", 0.8565, 0.6422, 0.8755], ["O", 0.6739, 0.59, 0.3046], ["O", 0.2681, 0.6954, 0.7232], ["O", 0.4307, 0.0632, 0.609], ["O", 0.3551, 0.4606, 0.7265], ["O", 0.6649, 0.7648, 0.5819], ["La", 0.6201, 0.0914, 0.8028], ["La", 0.6563, 0.7297, 0.2427], ["Ga", 0.9208, 0.1573, 0.8728], ["O", 0.0678, 0.875, 0.3549], ["O", 0.2123, 0.2497, 0.641], ["Ga", 0.3261, 0.7215, 0.2744], ["La", 0.5203, 0.3731, 0.7918], ["Ga", 0.3841, 0.0949, 0.7278], ["O", 0.9837, 0.1832, 0.8023], ["O", 0.4646, 0.3359, 0.3472], ["O", 0.0621, 0.0371, 0.4466], ["La", 0.0186, 0.386, 0.3044], ["O", 0.9577, 0.0472, 0.7106], ["La", 0.7051, 0.8606, 0.7177], ["Ga", 0.3974, 0.1265, 0.5492], ["Ga", 0.0839, 0.4557, 0.4547], ["O", 0.3879, 0.5398, 0.5493], ["Ga", 0.1818, 0.982, 0.4729], ["O", 0.316, 0.0678, 0.4199], ["O", 0.7708, 0.5432, 0.4008], ["O", 0.3231, 0.6498, 0.8365], ["O", 0.8508, 0.7804, 0.6722], ["O", 0.276, 0.4306, 0.323], ["O", 0.109, 0.8259, 0.6059], ["La", 0.8744, 0.4109, 0.8767], ["O", 0.4605, 0.2725, 0.7029], ["O", 0.5007, 0.3093, 0.5364], ["La", 0.3099, 0.9806, 0.3267], ["Ga", 0.4779, 0.8766, 0.5235], ["O", 0.0594, 0.357, 0.7167], ["O", 0.6409, 0.199, 0.4522], ["La", 0.2519, 0.2579, 0.3869], ["O", 0.2028, 0.9881, 0.7153], ["O", 0.4938, 0.7236, 0.666], ["H", 0.312, 0.2043, 0.2825], ["H", 0.3547, 0.8987, 0.2094], ["H", 0.9298, 0.7543, 0.2562], ["H", 0.7984, 0.2818, 0.2189], ["H", 0.0269, 0.8068, 0.8588], ["H", 0.8847, 0.6695, 0.9112], ["H", 0.4671, 0.5464, 0.8689], ["H", 0.4156, 0.7034, 0.8247]]}, "definitions": "The barrier for holes is the channel's valence edge less the insulator's, and that for electrons is the insulator's conduction edge less the channel's. By our own rule, the glass's valence edge passes over one filled level for every 20 anions, which in oxides usually puts it 0.2 to 0.7 eV under the highest, and with nitrogen can put it further. Its conduction edge passes over up to as many empty levels that are spread over fewer than ten atoms.", "run_times": ["r²SCAN and HSE06 on the channel in our DFT code, 2 runs (3 to 12 atoms): 24 to 45 s each on 16 vCPUs (AMD EPYC, Intel Xeon).", "melt, quench and vibrations of the glass with PET-MAD, 6 runs (105 atoms): 1,977 to 2,139 s each on 4 vCPUs (AMD EPYC).", "r²SCAN relaxation of the glass in our DFT code, 6 runs (105 atoms): 121 to 1,697 s each on 16 vCPUs (AMD EPYC).", "levels of the glass in our DFT code, once with HSE06 and twice with dielectric-dependent PBE0, 6 runs (105 atoms): 342 to 593 s each on 16 vCPUs (AMD EPYC, Intel Xeon).", "melt and quench of the film with PET-MAD, 16 runs (137 atoms): 2,317 to 4,117 s each on 4 vCPUs (AMD EPYC).", "relaxation of the sheet on the film with PET-MAD and D3, 16 runs (173 atoms): 213 to 679 s each on 4 vCPUs (AMD EPYC, Intel Xeon).", "r²SCAN+rVV10 relaxation of the stack in our DFT code, 16 runs (173 atoms): 102 to 231 s each on 16 vCPUs (AMD EPYC, Intel Xeon)."]}